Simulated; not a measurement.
{"formula": "LiTlSnTe2", "space_group": "C2/m", "property": "Bader charges", "method": {"name": "r²SCAN+rVV10, with Bader's analysis of the density", "program": "our DFT code", "known_error": "In our tests on over 100 crystals, our DFT code's and VASP's mean charges of an element differed by 0.01 e in the median, and by about 0.3 e at most, in perchlorates, where our DFT code's match a calculation with all the electrons."}, "notes": ["Sites are numbered by element in the order of the structure's list, and are given only where an element's atoms differ by 0.05 e or more.", "A Bader charge is not an oxidation state: in a salt it's usually smaller, and in an alloy it also counts how the atoms share the space.", "Our own script averages the atoms' charges, and gives any maximum of the density on a bond between two like atoms of a non-metal or metalloid to those atoms.", "The values leave out spin–orbit coupling.", "The remaining notes are on the crystal's structure and ground state.", "Without spin–orbit coupling, a narrow gap in r²SCAN+rVV10 of a compound of Sb, Te, Hg or Tl can be too wide as well as too narrow.", "With spin–orbit coupling a gap in r²SCAN+rVV10 is usually too narrow, so it needn't be nearer the real one than the gap without."], "structure": {"cell": {"a": 17.018, "b": 4.451, "c": 10.377, "beta": 126.42}, "sites": [["Li", "4i", 0.0652, 0, 0.1846], ["Tl", "4i", 0.1964, 0, 0.6599], ["Sn", "4i", 0.4095, 0, 0.2164], ["Te", "4i", 0.1413, 0, 0.0082], ["Te", "4i", 0.3799, 0, 0.6276]], "relaxed_in": "r²SCAN+rVV10", "starting_structure": "a calculated one from the Alexandria database"}, "values": {"mean_charges_e": {"Li": 0.87, "Tl": 0.43, "Sn": 0.6, "Te": -0.95}, "charges_of_unlike_sites_e": {"Te1": -0.91, "Te2": -0.99}, "mean_basin_volumes_Å3": {"Li": 4.0, "Tl": 32.2, "Sn": 30.9, "Te": 45.5}}, "ground_state": {"method": "r²SCAN+rVV10", "program": "our DFT code", "energy_above_hull_meV_per_atom": 54, "magnetic_order": "none"}, "run_times": {"this_property": ["Our DFT code, r²SCAN+rVV10 single point with Bader charges (10 atoms, 135 k-points): 17 s on 16 vCPUs (Intel Xeon)."]}}